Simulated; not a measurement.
{"formula": "K4U3O8(AsO4)2", "space_group": "P2_1/c", "property": "spin–orbit splittings at the band edges", "method": {"name": "r²SCAN with spin–orbit coupling", "program": "dft", "known_error": "In our tests on 11 semiconductors with no atom heavier than tellurium, r²SCAN's split-off energies were typically 5% under the measured ones (in Carrier and Wei, arXiv:cond-mat/0403409), while its gaps are usually too narrow, and its spin splittings have had only one test against measurement (Sakano et al., arXiv:1205.3005)."}, "notes": ["The bands, and so the gap, were made self-consistent with spin–orbit coupling, with no atom moved.", "The crystal has an inversion, which with time reversal keeps every level twofold, so no band's spins are split.", "Coordinates of k are in the reciprocal axes of the conventional cell.", "The remaining notes are on the crystal's structure and ground state.", "Where empty 5f levels set the gap, that in r²SCAN can be far narrower than a hybrid functional's, and we haven't tested it against measurement.", "With spin–orbit coupling a gap in r²SCAN is usually too narrow, so it needn't be nearer the real one than the gap without."], "caution": "The crystal's structure or ground state is in some doubt; see the notes after the results.", "values": {"r²SCAN_gap_without_the_coupling_eV": 2.27, "r²SCAN_gap_with_the_coupling_eV": 1.89, "valence_top_at": "Γ", "conduction_bottom_at": "zone-boundary point k = (0.5, 0, 0)", "valence_spin_splitting_meV": 0, "valence_spin_splitting_coefficient_α_eV_Å": 0, "conduction_spin_splitting_meV": 0, "conduction_spin_splitting_coefficient_α_eV_Å": 0}, "structure": {"cell": {"a": 6.822, "b": 17.425, "c": 7.128, "beta": 99.15}, "sites": [["K", "4e", 0.3301, 0.1979, 0.2257], ["K", "4e", 0.4629, 0.0516, 0.7428], ["U", "2a", 0, 0, 0], ["U", "4e", 0.0714, 0.603, 0.0172], ["As", "4e", 0.2023, 0.6811, 0.5304], ["O", "4e", 0.0214, 0.003, 0.6864], ["O", "4e", 0.0819, 0.7351, 0.0284], ["O", "4e", 0.0823, 0.6272, 0.3459], ["O", "4e", 0.1404, 0.6209, 0.7009], ["O", "4e", 0.1936, 0.126, 0.5189], ["O", "4e", 0.2548, 0.0348, 0.0444], ["O", "4e", 0.3396, 0.5856, 0.0675], ["O", "4e", 0.4458, 0.6891, 0.5445]], "relaxed_in": "r²SCAN", "starting_structure": "a measured one from the Crystallography Open Database"}, "ground_state": {"method": "r²SCAN", "program": "dft", "energy_above_hull_meV_per_atom": 0, "magnetic_order": "none"}, "notes_on_the_results": {"notes": ["Without the coupling, neither edge is a threefold level that lies clear of the other bands, so no split-off energy is given.", "The remaining notes are on the crystal's structure and ground state.", "The ground state's band edges weren't searched for again with spin–orbit coupling, so its gap with that may be too wide."]}, "run_times": {"this_property": ["r²SCAN+SOC single point with band energies (50 atoms, 12 k-points, with a search for the band edges over many further k-points): 69 s on 16 vCPUs (AMD EPYC)."]}}